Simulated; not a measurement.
{"material": "amorphous SiO₂/largely crystalline HfO₂ with an oxide layer of 75% Ti and 25% Lu", "family": "dipole layers between amorphous silica and largely crystalline hafnia", "design": {"dopant": "Ti", "codopant": "Lu", "share": 25}, "added_cations_1e14_per_cm2": {"Lu": 1.81, "Ti": 5.44}, "method": "Learned potentials made this structure. NEP89 quenched the two films, and PET-MAD relaxed them, and then, with every mass set to 25 u, melted the middle of the stack at 5000 K, held it at 3200 K for 4.5 ps, cooled it to 1400 K in 9 ps and then to 100 K, and relaxed it. r²SCAN at 500 eV (PAW, Γ point, dipole correction) then relaxed it for up to 12 steps, towards 0.12 eV/Å. Atoms tagged 0 stayed where the potentials put them, and those tagged 2 moved as one body. The undoped stacks' and crystalline oxides' values were calculated beforehand in the DFT code, with the same PAW files. A threshold shift is the vacuum step of a blank, which is the same stack with a layer of HfO₂, less this stack's.", "check_against_measurements": "This method missed its check: for six elements, differences between mean shifts were 0.32 V off, where 0.25 was allowed and predicting no change gives 0.44. That supports a large change's direction, and not its size. The other quantities are unchecked. No measured shift was compared for Lu. Measured with Ti alone, in other stacks: about +0.25 V for 1 nm of its oxide (Maeng et al., Applied Physics Letters 96, 082905, 2010).", "limits": "There is no silicon channel, gate metal or fixed charge, and the layer was put at the interface by hand. The potentials have no explicit long-range electrostatics. PET-MAD's energies favour large dipoles more than r²SCAN's do, so it probably exaggerates differences between layers. The slab's free faces can set its gap. The melt's height is fixed by an assumed volume for each oxide, which the added thickness mostly repeats.", "note": "This is one small glass. Its step scatters from glass to glass by 0.6 to 1.2 V, depending on the layer, so only the mean of many is a prediction. A state's shares are as the DFT code divides it among the atoms, and another division would give other shares.", "zero_of_the_shifts": "The blank only adds HfO₂ to HfO₂, which should shift nothing, yet its vacuum step lies 0.26 ± 0.05 V from that of the stack with no layer, for an unknown cause. So the zero of these shifts is unsure by about that much, and those from the blank were mostly more negative than the measured ones. This layer's mean shift is negative from the blank and positive from the stack with no layer, so the calculation doesn't show which way it moves a threshold.", "threshold_shift_of_all_cells_V": {"mean": -0.099, "standard_error": 0.064, "cells": 126, "mean_from_the_stack_with_no_layer": 0.167}, "r2SCAN": {"vacuum_step_hafnia_less_silica_eV": -1.9, "slab_gap_eV": 3.068, "highest_filled_state_shares": {"Si": 0.01, "O": 0.88, "Hf": 0.03, "Lu": 0.06, "Ti": 0.02}, "lowest_empty_state_shares": {"Si": 0.01, "O": 0.18, "Hf": 0.02, "Lu": 0.0, "Ti": 0.79}, "threshold_shift_V": -0.121, "largest_force_left_eV_per_angstrom": 0.382, "dopants": {"Lu": {"effective_coordination_number": 5.57, "oxygen_bond_angstrom": 2.21, "share_of_its_oxygens_on_Si": 0.23, "share_of_its_oxygens_on_Hf": 0.69}, "Ti": {"effective_coordination_number": 4.37, "oxygen_bond_angstrom": 1.873, "share_of_its_oxygens_on_Si": 0.26, "share_of_its_oxygens_on_Hf": 0.61}}, "Si_O_Si_bridges": 42, "oxygens_on_one_Si": 12, "O_O_bonds": 0}, "structure_from_the_learned_potentials": {"cell_angstrom": [10.5, 10.5, 29.0], "elements": "Si O O Si O O Si O O O O O O O O O O O Si Si O Si O O O O Si Si O O Si O O Si Si O Si O Si Si O O O O Si Si O O O O O O O Si Si O O O Si Si Si O O Si O O O Si O O O Si O Hf Hf O Hf O O O Hf O O Hf O O O O O O Hf Hf Hf O O O O Hf O Hf Hf O O Hf Hf O O Hf O Hf Hf O Hf O Hf O Hf O O O O O Hf O O Hf O O O Hf O O O O O O O O O O O Hf O Hf O O O Lu O O Ti Ti O O Lu O Ti O O Ti Ti O Ti O O O O", "tags": "11011001011100100110111101100100010001010000011110010010001101101000101011122212211221222112121122221112122112222112111122112212112121122122111211111111111111111111111", "positions_angstrom": [[4.98, 9.622, 11.104], [3.406, 6.7, 9.873], [6.627, 9.704, 5.486], [5.1, 5.739, 13.171], [8.237, 6.676, 12.468], [6.718, 4.893, 7.68], [4.509, 2.993, 8.393], [5.88, 2.95, 9.276], [7.6, 8.615, 7.778], [7.996, 1.056, 15.373], [3.629, 5.908, 12.451], [6.372, 9.76, 10.257], [5.556, 5.339, 5.342], [1.045, 4.351, 6.003], [3.859, 9.837, 9.958], [8.348, 3.036, 8.343], [1.243, 9.675, 5.617], [7.658, 4.839, 10.179], [0.757, 7.858, 11.894], [0.204, 8.68, 6.393], [4.853, 8.103, 11.62], [3.261, 0.415, 13.341], [0.635, 6.227, 11.862], [0.303, 8.665, 10.592], [4.457, 6.346, 7.462], [5.21, 6.806, 14.444], [3.542, 7.154, 11.407], [7.862, 9.688, 6.562], [9.864, 2.401, 6.306], [10.469, 2.289, 11.016], [4.021, 10.445, 8.502], [7.293, 3.114, 5.895], [2.915, 6.08, 5.369], [0.9, 2.123, 9.642], [3.371, 5.82, 8.525], [4.822, 3.277, 6.813], [7.117, 3.914, 8.923], [8.822, 9.835, 9.635], [1.555, 5.878, 6.259], [7.405, 6.17, 11.13], [3.652, 4.265, 8.942], [3.831, 10.454, 5.382], [1.917, 5.953, 7.84], [3.85, 1.557, 8.592], [6.113, 4.17, 6.341], [1.376, 2.286, 11.911], [7.497, 7.42, 10.09], [5.483, 4.417, 13.98], [2.827, 9.582, 14.173], [1.891, 1.73, 6.235], [5.171, 9.845, 7.521], [2.267, 2.402, 10.531], [8.015, 0.734, 7.051], [0.844, 2.901, 6.739], [7.952, 2.159, 16.562], [9.223, 9.119, 5.885], [2.683, 10.059, 7.667], [0.941, 3.118, 8.353], [10.406, 9.647, 9.383], [7.524, 8.892, 9.426], [2.395, 0.167, 6.18], [2.354, 8.114, 11.912], [9.728, 7.816, 15.676], [8.362, 2.306, 6.872], [0.626, 0.589, 9.231], [4.749, 7.971, 5.463], [0.517, 7.113, 6.001], [4.431, 6.442, 5.848], [5.995, 5.823, 11.818], [0.293, 8.938, 8.0], [1.884, 0.916, 12.62], [5.069, 9.499, 5.922], [10.324, 3.88, 20.01], [9.628, 2.027, 19.462], [1.034, 1.804, 16.633], [3.814, 9.008, 21.838], [4.931, 7.26, 22.127], [6.296, 0.257, 23.599], [5.203, 7.056, 20.031], [3.812, 5.513, 21.839], [4.929, 0.258, 22.124], [9.776, 5.533, 14.225], [7.887, 0.682, 19.771], [7.595, 9.002, 23.228], [3.814, 2.01, 21.837], [2.192, 7.318, 19.212], [9.064, 5.506, 21.839], [6.34, 2.002, 21.641], [8.739, 0.252, 23.65], [5.23, 10.396, 15.876], [8.786, 7.708, 17.522], [2.346, 9.007, 23.232], [0.748, 5.649, 19.378], [3.49, 3.76, 23.651], [2.026, 5.644, 14.636], [1.144, 2.104, 18.669], [8.739, 3.751, 23.649], [4.929, 3.761, 22.125], [8.744, 7.254, 23.656], [7.591, 2.002, 23.225], [3.98, 6.622, 18.567], [2.601, 10.155, 19.408], [6.004, 5.584, 17.975], [2.343, 2.009, 23.227], [0.865, 9.009, 15.073], [1.047, 3.759, 23.601], [9.066, 9.002, 21.838], [0.946, 8.982, 19.54], [10.336, 7.272, 20.088], [10.183, 7.254, 22.13], [10.179, 3.754, 22.125], [1.094, 8.997, 21.648], [7.594, 5.503, 23.228], [0.054, 8.341, 13.281], [7.007, 9.418, 19.663], [3.495, 7.261, 23.658], [3.019, 2.907, 18.99], [0.683, 3.546, 15.717], [7.675, 3.506, 19.515], [3.891, 5.728, 16.608], [6.342, 9.0, 21.644], [6.302, 7.254, 23.601], [6.237, 2.06, 19.428], [2.814, 3.085, 16.906], [6.297, 3.757, 23.599], [2.343, 5.509, 23.231], [10.369, 0.236, 20.056], [1.09, 2.002, 21.643], [4.836, 3.493, 19.99], [5.898, 5.052, 15.851], [6.341, 5.504, 21.643], [7.343, 9.207, 17.488], [1.092, 5.503, 21.645], [2.688, 4.841, 19.052], [5.239, 3.172, 16.186], [3.49, 0.26, 23.649], [9.063, 2.001, 21.835], [10.218, 8.903, 17.998], [1.052, 7.253, 23.606], [1.048, 0.259, 23.6], [2.791, 0.492, 16.851], [7.163, 5.578, 19.528], [7.468, 8.796, 14.597], [10.18, 0.253, 22.126], [7.699, 6.295, 15.681], [7.761, 7.57, 19.438], [5.305, 0.0, 19.798], [9.5, 4.844, 16.23], [2.108, 8.04, 16.151], [0.358, 0.323, 15.563], [0.831, 5.179, 13.348], [2.187, 4.885, 16.256], [8.964, 5.754, 18.229], [4.443, 1.65, 18.258], [4.027, 8.33, 15.49], [9.428, 2.173, 17.386], [7.033, 10.057, 15.806], [0.866, 5.587, 17.308], [4.55, 0.106, 12.342], [3.857, 10.244, 18.24], [4.276, 1.732, 16.096], [7.726, 3.689, 16.087], [8.546, 7.217, 14.228], [4.364, 8.484, 17.715], [3.675, 1.611, 14.376], [1.314, 3.489, 12.949], [6.868, 1.561, 17.564]]}, "structure_after_r2SCAN": {"cell_angstrom": [10.5, 10.5, 29.0], "elements": "Si O O Si O O Si O O O O O O O O O O O Si Si O Si O O O O Si Si O O Si O O Si Si O Si O Si Si O O O O Si Si O O O O O O O Si Si O O O Si Si Si O O Si O O O Si O O O Si O Hf Hf O Hf O O O Hf O O Hf O O O O O O Hf Hf Hf O O O O Hf O Hf Hf O O Hf Hf O O Hf O Hf Hf O Hf O Hf O Hf O O O O O Hf O O Hf O O O Hf O O O O O O O O O O O Hf O Hf O O O Lu O O Ti Ti O O Lu O Ti O O Ti Ti O Ti O O O O", "tags": "11011001011100100110111101100100010001010000011110010010001101101000101011122212211221222112121122221112122112222112111122112212112121122122111211111111111111111111111", "positions_angstrom": [[5.088, 9.642, 11.05], [3.516, 6.7, 9.851], [6.627, 9.704, 5.486], [5.289, 5.811, 13.148], [8.594, 6.49, 12.249], [6.718, 4.893, 7.68], [4.509, 2.993, 8.393], [5.873, 2.971, 9.291], [7.6, 8.615, 7.778], [8.99, 0.639, 15.189], [3.756, 6.013, 12.459], [6.445, 9.819, 10.188], [5.556, 5.339, 5.342], [1.045, 4.351, 6.003], [3.912, 9.841, 9.96], [8.348, 3.036, 8.343], [1.243, 9.675, 5.617], [7.756, 4.813, 10.116], [1.0, 7.827, 11.79], [0.204, 8.68, 6.393], [5.046, 8.104, 11.523], [3.438, 0.227, 13.356], [1.089, 6.218, 11.53], [0.332, 8.73, 10.655], [4.457, 6.346, 7.462], [5.597, 6.997, 14.182], [3.699, 7.226, 11.344], [7.862, 9.688, 6.562], [9.864, 2.401, 6.306], [10.711, 2.364, 11.126], [4.021, 10.445, 8.502], [7.293, 3.114, 5.895], [2.915, 6.08, 5.369], [0.969, 2.116, 9.649], [3.371, 5.82, 8.525], [4.822, 3.277, 6.813], [7.117, 3.914, 8.923], [8.855, 9.826, 9.634], [1.555, 5.878, 6.259], [7.542, 6.131, 11.048], [3.652, 4.265, 8.942], [3.831, 10.454, 5.382], [1.917, 5.953, 7.84], [3.85, 1.557, 8.592], [6.113, 4.17, 6.341], [1.695, 2.211, 11.87], [7.541, 7.429, 10.078], [5.512, 4.445, 13.96], [3.157, 9.299, 14.069], [1.891, 1.73, 6.235], [5.171, 9.845, 7.521], [2.429, 2.179, 10.414], [8.015, 0.734, 7.051], [0.844, 2.901, 6.739], [8.979, 1.753, 16.379], [9.223, 9.119, 5.885], [2.683, 10.059, 7.667], [0.941, 3.118, 8.353], [10.429, 9.651, 9.388], [7.565, 8.892, 9.406], [2.395, 0.167, 6.18], [2.552, 8.277, 11.745], [10.402, 6.993, 15.675], [8.362, 2.306, 6.872], [0.573, 0.619, 9.226], [4.749, 7.971, 5.463], [0.517, 7.113, 6.001], [4.431, 6.442, 5.848], [6.158, 5.785, 11.785], [0.293, 8.938, 8.0], [2.093, 0.861, 12.683], [5.069, 9.499, 5.922], [11.352, 3.396, 19.828], [10.708, 1.532, 19.253], [2.04, 1.359, 16.374], [4.819, 8.517, 21.66], [5.937, 6.769, 21.949], [7.302, -0.234, 23.421], [6.171, 6.493, 19.812], [4.818, 5.022, 21.66], [5.934, -0.232, 21.946], [10.414, 5.174, 13.781], [8.907, 0.266, 19.583], [8.6, 8.511, 23.05], [4.819, 1.52, 21.658], [3.201, 6.858, 19.103], [10.07, 5.015, 21.661], [7.346, 1.512, 21.463], [9.744, -0.238, 23.472], [6.154, 10.15, 15.563], [9.768, 7.321, 17.574], [3.352, 8.516, 23.054], [1.861, 5.162, 19.294], [4.495, 3.27, 23.473], [2.386, 5.486, 14.663], [2.172, 1.576, 18.44], [9.744, 3.26, 23.47], [5.934, 3.271, 21.946], [9.749, 6.764, 23.478], [8.597, 1.511, 23.047], [4.936, 6.192, 18.3], [3.603, 9.704, 19.378], [6.782, 5.079, 17.715], [3.349, 1.518, 23.049], [1.444, 8.447, 15.213], [2.053, 3.268, 23.422], [10.071, 8.511, 21.66], [1.972, 8.516, 19.346], [11.297, 6.798, 19.841], [11.188, 6.763, 21.952], [11.184, 3.263, 21.947], [2.1, 8.507, 21.469], [8.599, 5.012, 23.05], [0.444, 7.96, 13.327], [8.009, 9.015, 19.521], [4.501, 6.77, 23.48], [4.003, 2.459, 18.789], [1.566, 3.128, 15.576], [8.586, 3.128, 19.342], [4.671, 5.239, 16.428], [7.348, 8.51, 21.465], [7.307, 6.764, 23.423], [7.263, 1.641, 19.232], [3.805, 2.684, 16.777], [7.303, 3.266, 23.421], [3.349, 5.019, 23.052], [11.37, -0.284, 19.873], [2.096, 1.512, 21.465], [5.817, 2.997, 19.816], [6.598, 4.538, 15.653], [7.347, 5.014, 21.464], [8.332, 8.811, 17.412], [2.097, 5.012, 21.467], [3.741, 4.396, 18.958], [6.242, 2.589, 15.691], [4.495, -0.23, 23.471], [10.069, 1.511, 21.657], [11.323, 8.484, 17.698], [2.058, 6.763, 23.428], [2.053, -0.232, 23.422], [3.805, -0.104, 16.762], [7.995, 5.138, 19.271], [8.388, 8.447, 14.593], [11.185, -0.238, 21.947], [8.156, 5.718, 15.049], [8.694, 7.135, 19.388], [6.305, -0.415, 19.665], [10.39, 4.604, 15.898], [2.91, 7.654, 16.117], [1.146, -0.187, 15.635], [1.555, 5.2, 13.015], [2.946, 4.479, 16.032], [9.574, 5.326, 17.875], [5.441, 1.218, 18.028], [4.677, 8.407, 15.377], [10.416, 1.693, 17.239], [7.973, 9.731, 15.719], [1.724, 5.066, 17.268], [4.717, 0.098, 12.32], [4.852, 9.8, 18.201], [5.149, 1.266, 15.944], [8.738, 3.271, 15.918], [9.162, 6.776, 13.963], [5.332, 8.102, 17.563], [3.856, 1.261, 14.568], [2.068, 3.509, 12.729], [7.859, 1.136, 17.356]]}, "run_times": ["melt and quench of 2 cells with the learned potential PET-MAD, 64 runs (167 atoms): 2,076 to 5,847 s each on 4 vCPUs (AMD EPYC, Intel Xeon).", "r²SCAN relaxation, 128 runs (167 atoms): 122 to 1,165 s each on 16 vCPUs (AMD EPYC, Intel Xeon).", "HSE06 single point, 4 runs (167 atoms): 754 to 1,381 s each on 16 vCPUs (Intel Xeon)."]}